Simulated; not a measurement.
{"material": "amorphous SiO₂/largely crystalline HfO₂ with an oxide layer of 75% Al and 25% Ho", "family": "dipole layers between amorphous silica and largely crystalline hafnia", "design": {"dopant": "Al", "codopant": "Ho", "share": 25}, "added_cations_1e14_per_cm2": {"Al": 5.44, "Ho": 1.81}, "method": "Learned potentials made this structure. NEP89 quenched the two films, and PET-MAD relaxed them, and then, with every mass set to 25 u, melted the middle of the stack at 5000 K, held it at 3200 K for 4.5 ps, cooled it to 1400 K in 9 ps and then to 100 K, and relaxed it. r²SCAN in our DFT code at 500 eV (PAW, Γ point, dipole correction) then relaxed it for up to 12 steps, towards 0.12 eV/Å. Atoms tagged 0 stayed where the potentials put them, and those tagged 2 moved as one body. The undoped stacks' and crystalline oxides' values were calculated beforehand in our DFT code, with the same PAW files. A threshold shift is the vacuum step of a blank, which is the same stack with a layer of HfO₂, less this stack's. The learned potential is poor for open 4f shells, so it melted Y in place of Ho, and only the DFT relaxation tells the two apart. There Ho is trivalent, with its 4f electrons held in the core, so their levels are left out of the gap.", "check_against_measurements": "This method missed its check: for six elements, differences between mean shifts were 0.32 V off, where 0.25 was allowed and predicting no change gives 0.44. That supports a large change's direction, and not its size. The other quantities are unchecked. Measured with Al alone, in other stacks: +40 mV for each 10¹⁴/cm² (Suarez-Segovia et al., IEEE Electron Device Letters), and +0.12 V for 0.56 nm of its oxide (Zheng et al., IEEE Transactions on Electron Devices, 2022). No measured shift was compared for Ho.", "limits": "There is no silicon channel, gate metal or fixed charge, and the layer was put at the interface by hand. The potentials have no explicit long-range electrostatics. PET-MAD's energies favour large dipoles more than r²SCAN's do, so it probably exaggerates differences between layers. The slab's free faces can set its gap. The melt's height is fixed by an assumed volume for each oxide, which the added thickness mostly repeats.", "note": "This is one small glass. Its step scatters from glass to glass by 0.6 to 1.2 V, depending on the layer, so only the mean of many is a prediction. A state's shares are as our DFT code divides it among the atoms, and another division would give other shares.", "caution": "Some of these results are doubtful; see the notes after them.", "zero_of_the_shifts": "The blank only adds HfO₂ to HfO₂, which should shift nothing, yet its vacuum step lies 0.26 ± 0.05 V from that of the stack with no layer, for an unknown cause. So the zero of these shifts is unsure by about that much, and those from the blank were mostly more negative than the measured ones.", "threshold_shift_of_all_cells_V": {"mean": 0.084, "standard_error": 0.072, "cells": 127, "mean_from_the_stack_with_no_layer": 0.348}, "r2SCAN": {"vacuum_step_hafnia_less_silica_eV": -3.219, "slab_gap_eV": 3.328, "highest_filled_state_shares": {"Si": 0.03, "O": 0.96, "Hf": 0.0, "Al": 0.01, "Ho": 0.0}, "lowest_empty_state_shares": {"Si": 0.0, "O": 0.4, "Hf": 0.6, "Al": 0.0, "Ho": 0.0}, "threshold_shift_V": 1.441, "largest_force_left_eV_per_angstrom": 0.096, "dopants": {"Al": {"effective_coordination_number": 3.87, "oxygen_bond_angstrom": 1.757, "share_of_its_oxygens_on_Si": 0.48, "share_of_its_oxygens_on_Hf": 0.48}, "Ho": {"effective_coordination_number": 5.71, "oxygen_bond_angstrom": 2.263, "share_of_its_oxygens_on_Si": 0.3, "share_of_its_oxygens_on_Hf": 0.7}}, "Si_O_Si_bridges": 41, "oxygens_on_one_Si": 14, "O_O_bonds": 0}, "structure_from_the_learned_potentials": {"cell_angstrom": [10.5, 10.5, 29.0], "elements": "Si O O Si O O O O O O O O O O Si O O O O Si O Si O Si O O O Si O O Si O Si Si O O O O O Si O O Si Si Si Si Si O O O O O O Si Si O O O Si Si Si Si O O O O O O Si Si O O O O O Hf O O Hf Hf O O O Hf Hf O Hf O Hf O O Hf O O O O O O O O O O Hf Hf O Hf O Hf Hf Hf O O Hf O O O O O O O O Hf O O O O O O Hf O O Hf O Hf Hf O Hf O Hf Hf Hf O O O O O O O O Al Ho Al Al Ho Al Al O O O O O O Al O", "tags": "01100000110010110111111101010010011001101110101111100110110000110000011012222112121222122211122222122121112111112111221112112121122211112221212211111111111111111111", "positions_angstrom": [[5.218, 5.362, 8.136], [9.046, 6.176, 12.777], [8.582, 3.48, 9.388], [4.324, 3.213, 6.247], [1.137, 1.319, 6.063], [6.629, 0.207, 6.266], [0.399, 10.289, 8.217], [4.559, 6.758, 7.577], [2.994, 3.858, 10.217], [3.098, 2.216, 12.284], [2.836, 3.386, 5.605], [2.194, 7.564, 6.793], [0.919, 8.455, 10.132], [7.838, 1.337, 8.383], [1.693, 3.177, 9.516], [8.959, 5.948, 10.144], [4.456, 1.588, 6.376], [8.953, 9.292, 9.804], [7.787, 8.51, 14.187], [7.906, 2.36, 14.278], [5.36, 5.792, 9.71], [4.488, 9.737, 9.554], [3.88, 0.308, 10.579], [6.393, 3.287, 11.848], [0.028, 6.51, 5.645], [9.888, 9.569, 12.243], [10.154, 7.907, 7.798], [8.105, 5.916, 11.527], [5.563, 3.87, 5.371], [4.366, 4.037, 7.67], [0.556, 2.824, 17.927], [4.326, 9.26, 6.425], [7.028, 4.199, 6.073], [9.539, 4.754, 9.23], [9.684, 7.341, 18.831], [3.38, 8.829, 8.789], [7.637, 2.713, 6.281], [5.434, 8.578, 10.188], [4.958, 3.976, 11.986], [1.472, 2.885, 6.342], [4.218, 6.983, 11.907], [7.37, 10.076, 12.075], [7.344, 9.956, 13.682], [0.607, 7.782, 6.475], [3.366, 3.758, 11.807], [0.201, 0.11, 6.596], [8.792, 10.114, 11.214], [7.508, 4.421, 11.757], [10.413, 5.766, 15.067], [6.688, 2.443, 13.22], [1.936, 10.351, 12.154], [1.792, 2.91, 7.933], [9.182, 0.542, 6.284], [5.398, 7.06, 10.812], [7.972, 2.069, 9.789], [9.522, 5.233, 7.694], [6.547, 2.33, 10.548], [1.572, 1.721, 10.241], [10.381, 8.952, 9.03], [7.81, 1.194, 6.781], [5.103, 0.162, 6.817], [3.623, 8.076, 7.364], [0.494, 4.245, 9.732], [8.904, 1.197, 10.789], [5.194, 0.178, 8.425], [0.514, 9.245, 5.761], [6.644, 5.122, 7.368], [0.252, 3.848, 5.869], [9.777, 5.136, 6.107], [2.598, 1.0, 11.308], [2.563, 4.868, 12.642], [8.309, 4.967, 5.385], [2.015, 2.648, 18.722], [5.594, 8.409, 21.804], [5.595, 5.69, 21.62], [2.097, 6.944, 23.201], [2.096, 5.69, 21.62], [7.329, 2.618, 15.837], [8.957, 5.399, 19.427], [5.592, 1.689, 23.193], [3.443, 2.041, 16.327], [3.842, 0.396, 23.558], [3.894, 9.87, 19.975], [7.343, 9.526, 22.09], [0.344, 4.281, 22.107], [2.091, 3.164, 21.811], [4.069, 6.86, 16.565], [7.34, 2.836, 23.627], [9.09, 1.689, 23.196], [9.093, 3.167, 21.815], [7.398, 8.256, 16.744], [1.501, 4.915, 15.563], [7.344, 1.381, 18.693], [7.343, 8.09, 23.624], [2.087, 0.44, 21.606], [9.098, 5.695, 21.626], [9.09, 0.442, 21.607], [2.096, 8.411, 21.803], [5.042, 6.916, 18.296], [0.341, 2.835, 23.629], [5.592, 0.438, 21.606], [7.614, 5.535, 15.226], [3.843, 4.279, 22.1], [2.403, 0.66, 19.527], [1.905, 7.18, 18.56], [5.746, 5.481, 19.452], [3.845, 8.092, 23.622], [0.662, 8.746, 18.149], [3.984, 3.22, 17.817], [1.983, 5.348, 19.148], [7.339, 9.656, 19.959], [3.082, 5.018, 17.19], [5.594, 6.942, 23.202], [2.05, 10.198, 17.91], [3.844, 4.589, 19.759], [7.328, 4.281, 20.039], [7.34, 0.394, 23.563], [3.847, 5.647, 23.575], [0.461, 1.83, 16.683], [2.103, 0.118, 14.912], [4.28, 1.824, 19.234], [3.844, 9.527, 22.086], [9.153, 9.939, 17.986], [0.309, 4.724, 20.019], [7.344, 5.647, 23.58], [1.627, 3.237, 14.7], [9.094, 8.413, 21.812], [0.707, 4.408, 17.518], [9.044, 0.732, 19.542], [5.594, 3.163, 21.808], [0.352, 5.648, 23.583], [2.09, 1.689, 23.194], [5.74, 4.226, 17.589], [5.654, 0.379, 19.403], [7.928, 8.24, 18.579], [0.414, 10.054, 19.917], [0.345, 9.529, 22.088], [0.339, 0.394, 23.563], [9.096, 6.946, 23.208], [1.691, 8.644, 14.876], [7.343, 4.281, 22.105], [7.324, 6.746, 19.698], [3.841, 2.836, 23.624], [0.348, 8.092, 23.622], [5.432, 6.952, 15.287], [3.304, 8.625, 16.078], [6.025, 10.36, 14.589], [9.055, 3.42, 14.05], [0.355, 8.468, 16.228], [9.066, 5.18, 14.173], [4.246, 0.032, 15.754], [1.76, 1.734, 15.501], [2.902, 6.53, 12.936], [7.552, 0.333, 16.57], [7.132, 7.297, 15.256], [0.957, 8.984, 11.767], [8.324, 0.731, 14.369], [1.654, 7.842, 12.968], [8.435, 4.845, 17.672], [5.585, 10.366, 17.474], [2.69, 6.486, 14.842], [9.961, 2.374, 19.018], [7.266, 4.3, 16.538], [6.86, 6.94, 11.498]]}, "structure_after_r2SCAN": {"cell_angstrom": [10.5, 10.5, 29.0], "elements": "Si O O Si O O O O O O O O O O Si O O O O Si O Si O Si O O O Si O O Si O Si Si O O O O O Si O O Si Si Si Si Si O O O O O O Si Si O O O Si Si Si Si O O O O O O Si Si O O O O O Hf O O Hf Hf O O O Hf Hf O Hf O Hf O O Hf O O O O O O O O O O Hf Hf O Hf O Hf Hf Hf O O Hf O O O O O O O O Hf O O O O O O Hf O O Hf O Hf Hf O Hf O Hf Hf Hf O O O O O O O O Al Ho Al Al Ho Al Al O O O O O O Al O", "tags": "01100000110010110111111101010010011001101110101111100110110000110000011012222112121222122211122222122121112111112111221112112121122211112221212211111111111111111111", "positions_angstrom": [[5.218, 5.362, 8.136], [9.183, 6.19, 12.771], [8.72, 3.446, 9.429], [4.324, 3.213, 6.247], [1.137, 1.319, 6.063], [6.629, 0.207, 6.266], [0.399, 10.289, 8.217], [4.559, 6.758, 7.577], [3.102, 3.804, 10.217], [3.162, 2.166, 12.27], [2.836, 3.386, 5.605], [2.194, 7.564, 6.793], [0.927, 8.47, 10.136], [7.838, 1.337, 8.383], [1.764, 3.17, 9.514], [9.068, 5.932, 10.15], [4.456, 1.588, 6.376], [8.932, 9.249, 9.765], [8.296, 8.491, 14.19], [8.292, 2.306, 14.154], [5.441, 5.783, 9.702], [4.511, 9.715, 9.536], [3.88, 0.207, 10.63], [6.522, 3.28, 11.902], [0.028, 6.51, 5.645], [9.902, 9.517, 12.194], [10.154, 7.907, 7.798], [8.218, 5.932, 11.525], [5.563, 3.87, 5.371], [4.366, 4.037, 7.67], [1.295, 2.805, 17.831], [4.326, 9.26, 6.425], [7.028, 4.199, 6.073], [9.632, 4.742, 9.221], [10.419, 7.298, 18.681], [3.38, 8.829, 8.789], [7.637, 2.713, 6.281], [5.527, 8.581, 10.106], [5.052, 3.888, 12.096], [1.472, 2.885, 6.342], [4.389, 6.996, 11.857], [7.428, 10.001, 12.092], [7.736, 9.885, 13.668], [0.607, 7.782, 6.475], [3.471, 3.693, 11.805], [0.201, 0.11, 6.596], [8.809, 10.068, 11.164], [7.574, 4.471, 11.796], [10.931, 5.588, 14.848], [6.956, 2.443, 13.255], [1.899, 10.366, 12.219], [1.792, 2.91, 7.933], [9.182, 0.542, 6.284], [5.547, 7.078, 10.745], [8.036, 2.056, 9.782], [9.522, 5.233, 7.694], [6.639, 2.352, 10.583], [1.619, 1.714, 10.248], [10.381, 8.952, 9.03], [7.81, 1.194, 6.781], [5.103, 0.162, 6.817], [3.623, 8.076, 7.364], [0.606, 4.287, 9.735], [8.94, 1.15, 10.78], [5.194, 0.178, 8.425], [0.514, 9.245, 5.761], [6.644, 5.122, 7.368], [0.252, 3.848, 5.869], [9.777, 5.136, 6.107], [2.613, 0.962, 11.319], [2.662, 4.85, 12.603], [8.309, 4.967, 5.385], [2.765, 2.673, 18.626], [6.339, 8.412, 21.722], [6.34, 5.692, 21.538], [2.842, 6.947, 23.119], [2.841, 5.693, 21.538], [7.913, 2.515, 15.787], [9.692, 5.354, 19.305], [6.337, 1.692, 23.111], [4.178, 1.987, 16.271], [4.587, 0.398, 23.476], [4.636, 9.879, 19.916], [8.088, 9.529, 22.008], [1.089, 4.284, 22.025], [2.836, 3.167, 21.729], [4.668, 6.784, 16.474], [8.086, 2.839, 23.545], [9.836, 1.692, 23.113], [9.839, 3.17, 21.732], [8.082, 8.116, 16.699], [2.073, 4.91, 15.412], [8.092, 1.362, 18.592], [8.088, 8.093, 23.541], [2.832, 0.443, 21.524], [9.843, 5.698, 21.544], [9.836, 0.445, 21.524], [2.841, 8.414, 21.721], [5.62, 6.834, 18.217], [1.087, 2.838, 23.547], [6.337, 0.441, 21.523], [8.212, 5.435, 15.275], [4.589, 4.282, 22.018], [3.158, 0.66, 19.447], [2.612, 7.127, 18.375], [6.444, 5.463, 19.352], [4.59, 8.095, 23.54], [1.404, 8.721, 18.023], [4.699, 3.204, 17.703], [2.713, 5.305, 19.022], [8.11, 9.65, 19.901], [3.762, 4.94, 17.039], [6.34, 6.945, 23.12], [2.848, 10.181, 17.832], [4.554, 4.551, 19.684], [8.06, 4.279, 19.977], [8.086, 0.397, 23.48], [4.592, 5.65, 23.492], [1.221, 1.783, 16.61], [2.861, 0.102, 14.841], [5.019, 1.79, 19.103], [4.59, 9.53, 22.004], [9.882, 9.917, 17.867], [1.054, 4.719, 19.934], [8.09, 5.65, 23.498], [2.364, 3.216, 14.671], [9.84, 8.416, 21.73], [1.398, 4.391, 17.421], [9.791, 0.691, 19.435], [6.339, 3.166, 21.726], [1.097, 5.651, 23.501], [2.836, 1.692, 23.112], [6.47, 4.191, 17.573], [6.427, 0.395, 19.353], [8.678, 8.233, 18.481], [1.161, 9.997, 19.811], [1.091, 9.532, 22.006], [1.084, 0.397, 23.481], [9.842, 6.948, 23.126], [2.32, 8.678, 14.724], [8.089, 4.284, 22.023], [8.042, 6.704, 19.514], [4.587, 2.839, 23.541], [1.094, 8.094, 23.54], [6.036, 6.877, 15.218], [3.872, 8.529, 16.036], [6.548, 10.283, 14.75], [9.441, 3.346, 13.828], [1.022, 8.529, 16.109], [9.504, 5.082, 14.039], [4.836, -0.097, 15.973], [2.52, 1.709, 15.414], [3.069, 6.502, 12.806], [8.199, 0.258, 16.446], [7.737, 7.195, 15.208], [0.99, 8.955, 11.779], [8.744, 0.695, 14.208], [1.85, 7.82, 12.904], [9.22, 4.592, 17.626], [6.367, 10.191, 17.519], [3.181, 6.534, 14.7], [10.768, 2.306, 18.972], [7.973, 4.171, 16.529], [7.008, 6.99, 11.448]]}, "notes_on_the_results": {"known_limit": "Where our DFT code holds a lanthanide's 4f shell in the core, it uses pslibrary's PAW files with an added f projector. That projector was set by agreement with VASP, so a repeat in VASP isn't wholly independent. "}, "run_times": ["melt and quench of 2 cells with the learned potential PET-MAD, 64 runs (164 atoms): 3,241 to 6,886 s each on 4 vCPUs (AMD EPYC, Intel Xeon).", "r²SCAN relaxation in our DFT code, 128 runs (164 atoms): 120 to 968 s each on 16 vCPUs (AMD EPYC, Intel Xeon).", "HSE06 single point in our DFT code, 4 runs (164 atoms): 566 to 756 s each on 16 vCPUs (AMD EPYC, Intel Xeon)."]}